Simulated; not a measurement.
{"formula": "Ag2Al2SeS3", "space_group": "C2", "property": "point defect", "of": {"defect": "Sr on Ag's site"}, "method": {"name": "HSE06 supercell at one k-point, with the atoms held where r²SCAN left them after a search in PBEsol, and corrected for its size", "program": "VASP 6.6.1, with our DFT code for the band gap and the permittivities, and pydefect 0.10.1 for the correction", "known_error": "Twenty donors' levels were 0.13 eV from measured ones on average, but the eight deeper than 0.1 eV were 0.3 off and the worst 1.2."}, "notes": ["Charges from +1 to −1 were calculated, in a supercell of 48 atoms whose images lie 10.5 Å apart. There, at one mean-value k-point, away from Γ, VASP relaxed nine defect structures with PBEsol, and then, with r²SCAN, the best at each charge that the defect held. A relaxation stops, often at its first step in the second functional, once it is predicted to gain under 4 meV more in the first or 8 meV in the second, and that gain is counted. One that runs out of steps may have up to 50 meV left. The size correction (after Kumagai and Oba) uses a static permittivity of 7.7 to 8.0 by axis.", "Only the nearest neighbours are listed, so longer bonds may be left out.", "The remaining notes are on the crystal's structure and ground state.", "r²SCAN puts Cu's and Ag's filled d levels too high, so such a compound's gap is typically 0.6 to 1.1 eV too narrow, and can close."], "caution": "Some of these results are doubtful; see the notes after them.", "structure": {"cell": {"a": 11.923, "b": 5.751, "c": 5.847, "beta": 118.53}, "sites": [["Ag", "4c", 0.1339, 0, 0.871], ["Al", "4c", 0.127, 0.5177, 0.3822], ["Se", "2a", 0, 0.2957, 0], ["S", "2b", 0, 0.7198, 0.5], ["S", "4c", 0.2508, 0.267, 0.7026]], "relaxed_in": "r²SCAN", "starting_structure": "a calculated one from the Open Quantum Materials Database"}, "values": {"host_band_gap_eV": 2.91, "stable_charges": [1, 0], "transition_levels": [{"charges": "+1/0", "above_valence_band_eV": 2.86, "below_conduction_band_eV": 0.05, "kind": "shallow donor"}]}, "ground_state": {"method": "r²SCAN", "program": "our DFT code", "energy_above_hull_meV_per_atom": 3, "magnetic_order": "none"}, "notes_on_the_results": {"notes": ["VASP then ran HSE06 on four of the defect's structures and on the perfect cell, with the atoms held. Those are the states that were stable in r²SCAN or might become so, and the hybrid hasn't tested any other charge. The valence-band top is the perfect cell's highest level, moved by r²SCAN's step from its k-point to the true top, and the gap of 2.9 eV is HSE06's by our DFT code.", "As the Fermi level rises through the gap, the defect's charge goes from +1 to 0. (+1/0) is shallow: no deeper state of its electron was found, and a hydrogen-like model with a calculated band mass of 0.23 free-electron masses binds it by roughly 0.051 eV. No negative state was found to be stable in the gap (though the crossing (+1/−1) lies only 0.25 eV inside the conduction band).", "Counting from the valence-band top, the study from r²SCAN's energies, in the same gap, has (+1/0) shallow, about 0.051 eV from the conduction-band bottom by a hydrogen-like model.", "At a charge of +1, it has 3 S at 2.81 to 2.84 Å and 1 Se at 2.99 Å, where Ag had 3 S at 2.57 Å and 1 Se at 2.68 Å, and lies 0.3 Å off the site.", "At a charge of −1 the extra electrons spread widely from each of the search's usual starting structures that settled in PBEsol, whose conduction band lies too low. So four distorted starting structures were relaxed again at a k-point where that band lies 0.70 eV higher. The lowest structure that kept those electrons localised was relaxed in r²SCAN at the usual k-point, and kept them there too.", "A shallow level's depth isn't the hybrid's own, since the model takes its mass and permittivity from the study in r²SCAN. HSE06 often makes so wide a gap too narrow, by a few tenths of an eV or, in the widest, by over 2 eV, so levels may lie further from one edge or both than is given, and one just inside the true gap may be missed."]}, "run_times": {"this_property": ["Our DFT code, r²SCAN single point (8 atoms, 60 k-points): 9 s on 4 vCPUs (AMD EPYC).", "Our DFT code, HSE06 single point with band energies (8 atoms, 60 k-points, bands at 3 k-points): 57 s on 16 vCPUs (AMD EPYC).", "Our DFT code, r²SCAN single point with band energies (8 atoms, 5×5×5 k-mesh, bands at 4 k-points): 13 s on 4 vCPUs (AMD EPYC).", "Our DFT code, r²SCAN DFPT Γ-point phonons, permittivity and Born charges with their ground state (8 atoms, 96 k-points, further k-points of its own for the field's response): 37 s on 16 vCPUs (AMD EPYC).", "pydefect, finite-size charge corrections, 11 runs: 2 to 3 s each on 4 vCPUs (AMD EPYC), summing to 23 s.", "Its runs, timed or not, include those on the perfect crystal, and the semilocal search for the defect's structures."]}}